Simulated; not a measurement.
{"formula": "C12H10Dy2O16", "space_group": "P-1", "property": "point defect", "of": {"defect": "Cl on O's site", "site": ["O", "2i", 0.0226, 0.8227, 0.5106]}, "method": {"name": "r²SCAN+rVV10 supercell at one k-point, searched from several starting structures in PBEsol, corrected for its size, and set against HSE06's band edges", "program": "VASP 6.6.1, with our DFT code for the band edges and the permittivity, and pydefect 0.10.1 for the correction"}, "notes": ["Each charge's spin was chosen at a k-point that splits degenerate levels, and in PBEsol unless another came close there, so a higher one may be the true one. Only the nearest neighbours are listed, so longer bonds may be left out.", "The remaining notes are on the crystal's structure and ground state.", "Dy is calculated as trivalent, with its 4f electrons held in the core, so their moment and levels are left out. Its PAW file is pslibrary's, regenerated with an added f projector that was set by agreement with VASP.", "The gap in r²SCAN+rVV10 is usually too narrow, but the 4f levels that are left out, above all Pr's and Tb's, can really lie inside a wide gap, and make the real one narrower still."], "caution": "Some of these results are doubtful; see the notes after them.", "structure": {"cell": {"a": 6.016, "b": 8.541, "c": 8.862, "alpha": 110.51, "beta": 111.39, "gamma": 90.85}, "sites": [["Dy", "2i", 0.1937, 0.1473, 0.314], ["H", "2i", 0.0155, 0.1622, 0.6003], ["H", "2i", 0.1723, 0.7747, 0.5361], ["H", "2i", 0.2856, 0.8645, 0.9704], ["H", "2i", 0.2493, 0.5187, 0.171], ["H", "2i", 0.3121, 0.7765, 0.7881], ["C", "2i", 0.1808, 0.2061, 0.9361], ["C", "2i", 0.3519, 0.3555, 0.97], ["C", "2i", 0.3624, 0.5109, 0.0979], ["C", "2i", 0.3874, 0.5356, 0.51], ["C", "2i", 0.4919, 0.3439, 0.8714], ["C", "2i", 0.493, 0.8212, 0.2594], ["O", "2i", 0.0226, 0.8227, 0.5106], ["O", "2i", 0.041, 0.1212, 0.7787], ["O", "2i", 0.1802, 0.173, 0.0627], ["O", "2i", 0.1996, 0.8183, 0.8425], ["O", "2i", 0.1909, 0.4385, 0.4275], ["O", "2i", 0.4159, 0.9357, 0.2031], ["O", "2i", 0.4566, 0.1685, 0.5872], ["O", "2i", 0.4245, 0.6904, 0.609]], "relaxed_in": "r²SCAN+rVV10", "starting_structure": "a measured one from the Crystallography Open Database"}, "values": {"stable_charges": null, "transition_levels": null, "formation_energy_with_fermi_level_at_valence_band_top_eV": null, "formation_energy_with_fermi_level_in_mid_gap_eV": null}, "ground_state": {"method": "r²SCAN+rVV10", "program": "our DFT code", "energy_above_hull_meV_per_atom": 85, "magnetic_order_without_4f_moments": "none"}, "notes_on_the_results": {"notes": ["Charges from +1 to −1 were calculated, in a supercell of 120 atoms whose images lie 9.9 Å apart. There, at one mean-value k-point, away from Γ, VASP relaxed 13 defect structures with PBEsol, and then, with r²SCAN+rVV10, the best at each charge that the defect held. A relaxation stops, often at its first step in the second functional, once it is predicted to gain under 4 meV more in the first or 8 meV in the second, and that gain is counted. One that runs out of steps may have up to 50 meV left. The size correction (after Kumagai and Oba) uses a static permittivity of 4.2 to 6.7 by axis. Of three sites it is on the one that is lowest at a charge of +1, by 0.62 and 0.90 eV in PBEsol. Its other charges were started only there, and on another site its levels may differ. Of the eight sites that O has, only three were calculated.", "The band edges are HSE06's, by our DFT code, 4.7 eV apart. Aligned by the mean electrostatic potential, HSE06's valence-band top lies 0.67 eV below r²SCAN+rVV10's, and its conduction-band bottom 0.42 eV above r²SCAN+rVV10's, whose gap is 3.62 eV with the supercell's settings. The 4f electrons of Dy are held in the core, so any band edge, level or trapping that they would bring is left out. Unless it is said below, a deep level stays put while those edges move, so its depth changes by that edge's shift.", "The defect's levels aren't settled, since at a charge of 0 and −1 a run didn't finish or didn't settle.", "The study goes on without counting those runs of the defect, so none of the numbers below is settled. That leaves no calculated state at a charge of 0, though one there may be stable. It may lie far lower, so any formation energy below may be far too high, and any charge beyond those that were calculated is a guess. As the Fermi level rises through the gap, the defect's charge goes from +1 to −1. (+1/−1) isn't settled: at a charge of 0, the search for a trapped electron found only one that has at most a quarter of its orbital on any one atom, and whose depth this method can't give. Such a carrier can still be a small polaron that one atom shares with its neighbours. By r²SCAN or r²SCAN+rVV10, with the self-interaction taken out, most that we examined had over two thirds of their orbital on seven atoms. Whatever that state's energy, the charges +1 and −1 cross 3.58 eV above the valence-band top and 1.13 eV below the conduction-band bottom, so the donor level is at least that deep. The charge of −1 may not be stable at all, since the state at a charge of 0 may lie lower.", "At a charge of +1, it has 2 H at 1.68 to 1.73 Å, where O had 2 H at 0.98 Å, and lies 0.3 Å off the site, and 2 H atoms have moved 0.7 to 0.9 Å away from the defect's site. At a charge of −1, with two unpaired electrons and 64% of the atoms' spin on five C and two O, it has 2 H at 1.79 Å, where O had 2 H at 0.98 Å, and lies 0.4 Å off the site, and one H atom has moved 1.1 Å away from the defect's site.", "Formation energy, not settled: 1.66 eV with the Fermi level in mid-gap (−0.70 eV at the valence-band top and 1.75 eV at the conduction-band bottom), with chemical potentials, counted from the elements at 0 K, of −1.36 eV for Cl and −2.08 eV for O, in equilibrium with elemental C, solid CO₂ from the Materials Project, solid H₂O from the Materials Project, solid Dy₂(CO₃)₃ (structure by analogy) and solid DyCl₃·6H₂O (structure by analogy). By these energies the crystal can't form from H₂ and O₂ at 1000 K and 1 bar (−0.71 eV for H and −1.10 eV for O), so, of the growths that its competing phases allow, the one that needs the least of those gases is taken, whether or not it is the best. Where the energy is below zero, the defect would form until it had moved the Fermi level. The competing phases have Dy only as trivalent, so a real phase with another valence could raise the defect's least cost. These energies put the crystal 85 meV per atom above its competing phases of other formulas, so it is taken as level with them, which narrows the chemical potentials' range or fixes them.", "At a charge of 0 and −1 at least one starting structure didn't settle, or rearranged the whole cell, and is left out.", "These further numbers aren't settled. At a charge of 0 the search for a trapped electron found one that is bound by 2.12 eV, but only 25% of it lies on its leading atom. The distortion that traps the electron costs 1.10 eV, so that its light would peak at 1.50 eV."], "on_the_method": {"known_error": "Twenty donors' levels were 0.15 eV from measured ones on average, but the seven deeper than 0.1 eV were 0.4 off and the worst 1.4; formation energies were 0.5 eV off for Schottky and Frenkel pairs, nearly all in halides, and a like calculation of neutral oxygen vacancies was 0.8 eV off."}}, "run_times": {"this_property": ["Our DFT code, r²SCAN single point, 2 runs (40 atoms): 8 s (36 k-points) and 19 s (120 k-points) on 16 vCPUs (AMD EPYC).", "Our DFT code, r²SCAN single point with band energies, 3 runs (40 atoms): from 11 s (36 k-points, bands at 37 k-points) to 18 s (36 k-points, bands at 113 k-points) on 16 vCPUs, summing to 43 s.", "Our DFT code, HSE06 single point with band energies (40 atoms, 18 k-points, bands at 3 k-points): 2.6 min on 16 vCPUs (AMD EPYC).", "Our DFT code, r²SCAN DFPT Γ-point phonons, permittivity and Born charges with their ground state (40 atoms, 36 k-points): 35 min on 16 vCPUs (AMD EPYC).", "pydefect, finite-size charge corrections, 18 runs: 2 to 9 s each on 4 vCPUs, summing to 63 s.", "Its runs, timed or not, include those on the perfect crystal, and any on an element, but not those behind its hull of competing phases."]}}